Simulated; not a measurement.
{"formula": "LaYTeO6", "space_group": "P-31c", "property": "electric field gradients and quadrupole couplings", "method": {"name": "r²SCAN", "program": "dft", "known_error": "In our tests on 74 crystals, 83 quadrupole couplings of various elements lay typically 10% from the measured ones, and within 25% four times in five, though small ones can be far off."}, "notes": ["The gradients are for atoms at rest. Vzz is the tensor's principal value of largest size. A coupling is the size of eQVzz/h, for the isotope's tabulated quadrupole moment Q (Stone, IAEA, INDC(NDS)-0833, 2021).", "Spin–orbit coupling is left out, which can move the gradients at and beside Te. In our tests it moved some heavy elements' by next to nothing, and Bi's in Bi₂Se₃ by over half.", "The remaining notes are on the crystal's structure and ground state.", "The gap in r²SCAN is typically 20 to 30% too narrow, by our tests."], "structure": {"cell": {"a": 5.582, "c": 9.959}, "sites": [["La", "2b", 0, 0, 0], ["Y", "2c", "1/3", "2/3", 0.25], ["Te", "2d", "2/3", "1/3", 0.25], ["O", "12i", 0.0439, 0.3835, 0.6406]], "relaxed_in": "r²SCAN", "starting_structure": "a calculated one from the Alexandria database"}, "values": {"sites": {"La": {"Vzz_1e21_V_per_m2": -0.055, "asymmetry": 0.0, "Vzz_axis": "along c", "isotope": "139La", "quadrupole_coupling_size_MHz": 0.276, "highest_NQR_line_MHz": 0.059}, "Y": {"Vzz_1e21_V_per_m2": 10.2, "asymmetry": 0.0}, "Te": {"Vzz_1e21_V_per_m2": 1.58, "asymmetry": 0.0}, "O": {"Vzz_1e21_V_per_m2": 10.7, "asymmetry": 0.13, "isotope": "17O", "quadrupole_coupling_size_MHz": 6.6, "highest_NQR_line_MHz": 1.97}}}, "ground_state": {"method": "r²SCAN", "program": "dft", "energy_above_hull_meV_per_atom": 81, "magnetic_order": "none"}, "run_times": {"this_property": ["r²SCAN single point with electric field gradients (18 atoms, 196 k-points): 18 s on 4 vCPUs (AMD EPYC)."]}}